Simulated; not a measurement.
{"material": "amorphous Bi₃₅La₅Te₆₀ oxide", "family": "optical oxide films and glasses", "design": {"base": "Te", "second": "La", "second_percent": 5, "third": "Bi", "third_percent": 35, "fourth": null, "fourth_percent": 0}, "nominal_atomic_percent": {"Bi": 12.5, "La": 1.79, "O": 64.29, "Te": 21.43}, "method": "The learned potential PET-MAD-S 1.6 cooled 6 melts of about 98 atoms (starting temperature 3500 to 4100 K) at 77 to 90 K/ps, with its pressure corrected to DFT's, to 45% of their starting temperature, and then to 300 K in a few ps. r²SCAN+rVV10 then relaxed each glass's atoms and volume at 0 K. Springs kept the hot anions from pairing. So fast a quench leaves more disorder than a real glass has, and the composition may really crystallise or unmix. VASP then calculated the cells in r²SCAN+rVV10 at one k-point, without spin. A cell counts as relaxed if no force is over 0.15 eV/Å. A learned potential proposes how the ions follow a strain or a field, and directions in which it slides are pinned. That can leave one cell's modulus a fifth too high. The moduli are Voigt's averages, an upper bound. Neighbours are counted within 1.32 times the cation's usual distance to its three nearest anions, and their means are over the cations. The mean bond length averages each kind of bond's median. The formation energy is from the elements' crystals and molecules, whose runs had their own cutoff and k-meshes, with no correction. ε∞ and the Born charges are plain r²SCAN's. ε∞ and the Born charges are from our DFT code, by perturbation theory on a 3×3×3 mesh, and the ions' part of κ from its r²SCAN+rVV10 forces at one k-point. For the charges and the ions' part, our DFT code first relaxed each cell's atoms and volume again, in r²SCAN+rVV10. ε∞, the other values and any relaxed structure shown are of the cells as VASP had relaxed them. The spectrum is VASP's r²SCAN+U, with a U of 3 eV on La's 4f shell, in Dudarev's form. It is of independent electrons on a 2×2×2 mesh, with the empty bands raised by HSE06's shift from r²SCAN+U's levels. Tauc's line is fitted where α is 30,000 to 200,000 per cm, and no gap is given where it ends well below the cells' lowest transitions. The index is at 633 nm, from our DFT code's ε∞, with that spectrum's dispersion.", "check_against_measurements": {"summary": "Against measurements on dense films and bulk glasses of oxides and oxynitrides, this method's mean error, and its root-mean-square error in a change, were: density 1% low and 5% (45 cases); Young's modulus 18% low and 21% (29 cases); index 1% high and 3% (34 cases); dielectric constant κ 3% low and 37% (76 cases); Tauc gap 13% low and 23% (31 cases, and 1 with no value). Over amorphous materials of all sorts, they were 1% high and 2% for 50 bond lengths, and 1% high and 13% for 53 coordination numbers. No formation energy or thermal conductivity was compared. Those cases had ε∞, the Born charges and the forces from VASP, so the index and κ with our DFT code's haven't been compared with measurements. Those cases had no U on La, so the Tauc gap and the index with it haven't been compared with measurements.", "properties": {"density": {"bar": "met", "least_change_taken_as_resolved": "12%"}, "Young's modulus": {"bar": "missed, with an error in a change of 21% (23% among films), against a bar of 11% and 64% for predicting no change", "least_change_taken_as_resolved": "26%"}, "refractive index": {"bar": "missed, with an error in a change of 4.1% among films, against a bar of 3.5% and 19% for predicting no change", "least_change_taken_as_resolved": "7%"}, "dielectric constant κ": {"bar": "missed, with an error in a change of 37% (45% among films), against a bar of 15% and 90% for predicting no change", "least_change_taken_as_resolved": "57%"}, "Tauc gap": {"bar": "missed, with an error in a change of 23%, against a bar of 9% and 39% for predicting no change", "least_change_taken_as_resolved": "26%"}, "mean bond length": {"bar": "missed, with an error in a change of 2.7% among films, against a bar of 2% and 22% for predicting no change", "least_change_taken_as_resolved": "4%"}, "mean coordination number": {"bar": "missed, with an error in a change of 13% (15% among films), against a bar of 10% and 69% for predicting no change", "least_change_taken_as_resolved": "17%"}}}, "density_g_per_cm3": {"mean": 6.641, "standard_error": 0.059, "cells": 6}, "youngs_modulus_gpa": {"mean": 43.33, "standard_error": 2.378, "cells": 6}, "refractive_index": {"mean": 2.247, "standard_error": 0.009, "cells": 4}, "static_dielectric_constant": {"mean": 25.381, "standard_error": 1.375, "cells": 4}, "tauc_gap_ev": {"mean": 3.428, "standard_error": 0.104, "cells": 4}, "mean_coordination": {"mean": 4.725, "standard_error": 0.074, "cells": 6}, "mean_bond_length_angstrom": {"mean": 2.161, "standard_error": 0.007, "cells": 6}, "formation_energy_ev_per_atom": {"mean": -1.324, "standard_error": 0.018, "cells": 6}, "reuss_lower_bound_on_youngs_modulus_gpa": 35.584, "neighbours": {"Bi": {"O": {"number": 5.932, "median_distance_angstrom": 2.36}}, "La": {"O": {"number": 7.7, "median_distance_angstrom": 2.53}}, "O": {"Bi": {"number": 1.155, "median_distance_angstrom": 2.36}, "La": {"number": 0.203, "median_distance_angstrom": 2.53}, "Te": {"number": 1.266, "median_distance_angstrom": 1.921}}, "Te": {"O": {"number": 3.787, "median_distance_angstrom": 1.921}}}, "spectrum": {"note": "Near and below the gap it includes the defect states that so fast a quench leaves.", "photon_energy_ev": [2.4, 2.9, 3.4, 3.9, 4.4, 4.9, 5.4, 5.9, 6.4], "epsilon_2": [0.0, 0.0, 0.012, 0.485, 1.479, 3.17, 4.866, 5.971, 6.344]}, "notes_on_the_results": {"remarks": ["Cell 4's response to a field is kept, but is doubtful. Our DFT code's relaxation rearranged it, moving an atom by 1.5 Å, so the ions' part of its κ is of a different structure from its other values.", "HSE06's highest filled and lowest empty levels at Γ, which may be a defect's, lie 3.83, 3.62, 3.41, 3.58 eV apart in the cells. It puts the six levels on each side of the gap 0.79 eV further apart, on average, than r²SCAN+U does.", "Tauc's line is fitted to the cells' mean r²SCAN+U spectrum of independent electrons, raised by that much, where α is 30,000 to 200,000 cm⁻¹. α first reaches 10,000 cm⁻¹ at 3.70 eV and 100,000 cm⁻¹ at 4.35 eV.", "The cells' own indices are 2.272, 2.239, 2.247, 2.228, and those cells' mean density is 6.627 g/cm³."]}, "run_times": ["r²SCAN response to a field in our DFT code, 8 runs (98 to 101 atoms): 36 to 52 s each on one H100.", "r²SCAN+rVV10 relaxation in our DFT code, 4 runs (98 to 101 atoms): 78 to 191 s each on 8 vCPUs (AMD EPYC, Intel Xeon).", "r²SCAN+rVV10 force constants in our DFT code, along moves proposed by the learned potential PET-MAD-S 1.6, 4 runs (98 to 101 atoms): 178 to 344 s each on 8 vCPUs (AMD EPYC, Intel Xeon)."]}